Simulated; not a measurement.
{"formula": "Rb4Ce3SmS8", "space_group": "R-3m", "property": "a calculation that gave no result", "of": {"calculation": "an absorption spectrum", "settings": {"gap": "HSE06", "wavelength": 589, "thickness": 500}}, "method": {"name": "an absorption spectrum, for the crystal as relaxed in r²SCAN+rVV10", "program": "our DFT code"}, "notes": ["The remaining notes are on the crystal's structure and ground state.", "Sm is calculated as trivalent, with its 4f electrons held in the core, so their moment and levels are left out. Its PAW file is pslibrary's, regenerated with an added f projector that was set by agreement with VASP.", "r²SCAN leaves the 4f electron of trivalent Ce at the Fermi level, which can make an insulator a metal. A partly filled 4f shell has several states in r²SCAN, and a calculation can end in one that is up to 0.1 eV per atom above the lowest. Sm's empty 4f level may really lie below the conduction band, and narrow the gap.", "Beside the open 4f shell of trivalent Ce, Eu or Yb, the gap in r²SCAN+rVV10 usually opens at the 4f levels, and was 4 to 8 times too narrow in our tests on five oxides.", "r²SCAN+rVV10 can choose the wrong magnetic order, or give one to a crystal that really has none."], "caution": "The crystal's structure or ground state is in some doubt; see the notes after the results.", "structure": {"cell": {"a": 8.432, "c": 22.818}, "sites": [["Rb", "3a", 0, 0, 0], ["Rb", "9e", 0.5, 0, 0], ["Ce", "9d", 0.5, 0, 0.5], ["Sm", "3b", 0, 0, 0.5], ["S", "6c", 0, 0, 0.2331], ["S", "18h", 0.1643, 0.8357, 0.5662]], "relaxed_in": "r²SCAN+rVV10", "starting_structure": "a calculated one from the Alexandria database"}, "ground_state": {"method": "r²SCAN+rVV10", "program": "our DFT code", "energy_above_hull_meV_per_atom": 1, "magnetic_order_without_the_4f_moments_of_Sm": "ferrimagnetic", "kind_of_order_is_decided_in_this_method": false}, "notes_on_the_results": {"notes": ["The electrons settled in another state when the spectrum was calculated.", "The remaining notes are on the crystal's structure and ground state.", "The magnetic order is undecided, since the lowest states are too close to rank with confidence.", "The magnetic order is in doubt, since the runs that ranked the orders may have filled the orbitals differently."]}, "run_times": {"this_calculation": ["Our DFT code, r²SCAN+rVV10 single point with independent-particle optics (16 atoms, 98 k-points, 1 k-point for the optics, 67 empty bands, spin-polarised): 2.9 min on 16 vCPUs (Intel Xeon)."]}}